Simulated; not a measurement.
{"formula": "NiMn2O4", "space_group": "P1", "property": "effective masses", "method": {"name": "r²SCAN+U without spin–orbit coupling or phonons, as the bare bands' conductivity masses, averaged over each edge's carriers at 300 K", "program": "The DFT code and BoltzTraP2 26.3.1"}, "notes": ["A carrier's mass is the harmonic mean over directions.", "The distance to the next band is the least at one k-point, among the states within 0.1 eV of the edge.", "A density-of-states mass is that of one band with both spins which would hold as many carriers.", "The moments are held in their order, which a real crystal may have lost at 300 K. Another order, even of nearly the same energy, can halve or double a heavy mass.", "These masses can depend strongly on the U, and with the same U two codes differed by a quarter in one of our tests. Real carriers in such a crystal may hop as small polarons, which are left out.", "Coordinates of k are in the reciprocal axes of the conventional cell.", "The remaining notes are on the crystal's structure and ground state.", "In our tests on oxides, the gap in r²SCAN with a U missed measured ones by 0.5 eV on average, and was about as often too wide as too narrow.", "r²SCAN+U can choose the wrong magnetic order, or give one to a crystal that really has none.", "With a U, an order of the d orbitals can distort a crystal far more than it really does."], "caution": "Some of these results are doubtful; see the notes after them.", "values": {"electron_mass_mₑ": 1.7, "electron_masses_by_direction_mₑ": {"at 8° from [110]": 1.1, "at 5° from [1−10]": 1.4, "at 8° from the normal to the ab plane": 5.5}, "electron_density_of_states_mass_mₑ": 1.9, "effective_density_of_conduction_states_at_300_K_per_cm3": 6.3e+19, "conduction_bottom_at": "zone-boundary point k = (0, 0.5, 0.5)", "distance_to_the_next_conduction_band_of_its_spin_eV": 0.02, "distance_to_the_conduction_bottom_of_the_other_spin_eV": 1.17, "hole_mass_mₑ": 3.4, "hole_masses_by_direction_mₑ": {"at 10° from the normal to the ac plane": 1.9, "at 9° from a": 3.5, "at 7° from the normal to the ab plane": 16}, "hole_density_of_states_mass_mₑ": 2.2, "effective_density_of_valence_states_at_300_K_per_cm3": 8.2e+19, "valence_top_at": "Γ", "distance_to_the_next_valence_band_of_its_spin_eV": 0.06, "distance_to_the_valence_top_of_the_other_spin_eV": 0.98}, "structure": {"cell": {"a": 5.929, "b": 5.96, "c": 10.228, "alpha": 73.63, "beta": 73.64, "gamma": 60.81}, "sites": [["Ni", "1a", 0, 0, 0], ["Ni", "1a", 0.0714, 0.0625, 0.3115], ["Ni", "1a", 0.5744, 0.5644, 0.8144], ["Ni", "1a", 0.8356, 0.8008, 0.5625], ["Mn", "1a", 0.0706, 0.5629, 0.8141], ["Mn", "1a", 0.0722, 0.5663, 0.311], ["Mn", "1a", 0.1527, 0.1259, 0.6245], ["Mn", "1a", 0.3104, 0.3251, 0.0634], ["Mn", "1a", 0.5102, 0.4829, 0.5021], ["Mn", "1a", 0.5764, 0.0609, 0.3129], ["Mn", "1a", 0.5784, 0.0599, 0.8129], ["Mn", "1a", 0.6344, 0.6432, 0.1252], ["O", "1a", 0.1761, 0.2306, 0.948], ["O", "1a", 0.1805, 0.6917, 0.4193], ["O", "1a", 0.1977, 0.6534, 0.9394], ["O", "1a", 0.2128, 0.2138, 0.4138], ["O", "1a", 0.4067, 0.4528, 0.1803], ["O", "1a", 0.4273, 0.4198, 0.7141], ["O", "1a", 0.4276, 0.9956, 0.1858], ["O", "1a", 0.4879, 0.925, 0.6984], ["O", "1a", 0.6475, 0.2025, 0.9431], ["O", "1a", 0.7119, 0.1482, 0.4274], ["O", "1a", 0.7185, 0.7047, 0.9176], ["O", "1a", 0.7402, 0.6682, 0.4266], ["O", "1a", 0.9335, 0.9163, 0.203], ["O", "1a", 0.9457, 0.4559, 0.7049], ["O", "1a", 0.9742, 0.8908, 0.6971], ["O", "1a", 0.9842, 0.4295, 0.1903]], "relaxed_in": "r²SCAN+U (U = 2.4 eV on Ni and 1.7 eV on Mn)", "starting_structure": "a calculated one from the Materials Project"}, "ground_state": {"method": "r²SCAN+U", "program": "dft", "energy_above_hull_meV_per_atom": 28, "magnetic_order": "ferrimagnetic"}, "notes_on_the_results": {"notes": ["HSE06 puts the conduction bottom at zone-boundary point k = (0.5, 0, 0.5), so the electrons' masses may differ from these.", "The gap of these bands, 0.47 eV, is well under HSE06's, 1.49, but HSE06 can overstate the gaps of such compounds, so either may be the nearer.", "The real crystal may be a metal, without these band edges.", "The remaining notes are on the crystal's structure and ground state.", "The crystal's relaxation began in space group Cm with 28 atoms in the primitive cell, and didn't keep that symmetry.", "The crystal lies 28 meV per atom above another structure of this formula, one built by analogy with a form of NiAl₂O₄, in space group P4_122."], "on_the_method": {"known_error": "We have no test on magnets or on bands as narrow as its holes', whose masses depend strongly on the functional and the U, and whose real carriers often hop as small polarons."}}, "run_times": {"this_property": ["r²SCAN+U single point with band energies, 5 runs (28 atoms, 140 k-points, spin-polarised): from 83 s (bands at 99 k-points) to 6.6 min (bands at 320 k-points) on 16 vCPUs, summing to 20 min.", "BoltzTraP2, band interpolation and Boltzmann transport (28 atoms, 6 bands, 627 irreducible k-points): 10 s on 4 vCPUs (AMD EPYC).", "Together these used 5.2 vCPU-hours."]}}